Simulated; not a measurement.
{"formula": "CdSb", "space_group": "Pbca", "property": "the elastic constants, and the bulk, shear and Young's moduli, in a hybrid", "method": {"name": "small strains in a hybrid, starting from the crystal as relaxed in HSEsol", "program": "dft", "run_in": "HSEsol", "as_run": ["The DFT code strained the relaxed crystal in HSEsol. Its stresses are corrected for a coarse k-mesh by runs of r²SCAN."], "in_general": "The crystal is strained slightly along each independent direction, in the hybrid that relaxed it and its own magnetic order. Each cell's atoms are relaxed on a coarse k-mesh, and r²SCAN's change of stress on a fine one corrects for that, except in a magnetic or correlated insulator, or where a strain nearly closes r²SCAN's gap. The moduli are Hill's means at 0 K. The DFT code relaxes the crystal and each strained cell's atoms, and gives the stresses. Our own scripts combine them and fit the constants."}, "notes": ["The DFT code strained the relaxed crystal in HSEsol. Its stresses are corrected for a coarse k-mesh by runs of r²SCAN."], "structure": {"cell": {"a": 6.415, "b": 8.233, "c": 8.551}, "sites": [["Cd", "8c", 0.0445, 0.1191, 0.1334], ["Sb", "8c", 0.1388, 0.5743, 0.8966]], "relaxed_in": "HSEsol", "starting_structure": "a measured one from the Crystallography Open Database"}, "values": {"bulk_modulus_in_GPa": 51, "shear_modulus_in_GPa": 24, "Young's_modulus_in_GPa": 63}, "notes_on_the_results": {"notes": ["Elastic constants in GPa (atoms relaxed under strains of about 1%, x along a and y in the plane of a and b): C₁₁ = 79.7, C₁₂ = 36.8, C₁₃ = 30.3, C₂₂ = 93.3, C₂₃ = 35.6, C₃₃ = 81.5, C₄₄ = 17.0, C₅₅ = 29.9, C₆₆ = 26.2.", "A polycrystal, by Hill's mean: bulk modulus 50.8 GPa, shear modulus 24.3 GPa, Young's modulus 62.9 GPa, Poisson's ratio 0.29.", "Held at the hybrid's lattice and not its own, and with its atoms relaxed, r²SCAN gives a bulk modulus of 56.2 GPa and a shear modulus of 22.5 GPa."]}, "run_times": {"this_calculation": ["r²SCAN relaxation in a fixed cell for the elastic constants, 7 runs (16 atoms, 120 k-points): from 60 s (5 steps) to 3.1 min (6 steps) on 16 vCPUs, summing to 9.9 min.", "HSEsol relaxation in a fixed cell for the elastic constants, 6 runs (16 atoms, 8 k-points): from 3.4 min (6 steps) to 8.9 min (7 steps) on 16 vCPUs, summing to 32 min.", "r²SCAN single point for the elastic constants, 6 runs (16 atoms, 8 k-points): 7 to 18 s each on 4 vCPUs, summing to 67 s.", "r²SCAN single point for the elastic constants, 6 runs (16 atoms, 120 k-points): 15 to 20 s each on 16 vCPUs, summing to 1.7 min.", "Together these used 12 vCPU-hours."]}}